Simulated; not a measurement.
{"series": "RhCp(CO)2* → Rh(cyclo[CCHCHCHCH])(CO)2* + H* (Cp is cyclopentadienyl, C5H5) on Rh(111)", "what_changes": "the layer that covers the face", "about": "These values are gathered from the members' own records, and the series may have further members that aren't given here. A pair of members is compared in the methods that have both. The methods disagree on it if two put it in opposite orders, each by more than any stated margin, and it's otherwise too close to tell if one is within that margin. Signs are counted likewise. A percentage is null where the mean size is within the margin. Agreement between methods doesn't show that they're right.", "quantities": [{"quantity": "the top above the free molecule, in eV", "methods_and_checks": ["Plane-wave PAW DFT. rev-vdW-DF2 made the structures and vibrations, from starts that learned potentials proposed, and r²SCAN+rVV10, optB88-vdW and RPBE are single points on those structures. optB88-vdW is close kin to rev-vdW-DF2, so their agreement shows little. RPBE has no dispersion, so it binds large fragments too weakly, to the slab and to each other. A star marks what is adsorbed. Energies are electronic, with no zero-point energy unless they say so. PET-MAD ran with D3 dispersion. A covered cell keeps its whole layer, and no barrier to getting through that is counted. Against 15 barriers of small molecules on Ru, Rh, Ir and NiAl, derived from measurements (three are those of functionals that match molecular beams, one of them RPBE), the mean absolute error was 0.41 eV (46% of the mean size) in rev-vdW-DF2, 0.50 (55%) in r²SCAN+rVV10, 0.35 (39%) in optB88-vdW and 0.16 (18%) in RPBE. On average rev-vdW-DF2 put the 7 from the gas 0.56 eV (77%) too low, the 5 splittings on the surface 0.29 eV (31%) too low and the 3 recombinations 0.28 eV (22%) too high. In rev-vdW-DF2, 29 differences between them of over 0.2 eV (0.87 on average) were 58% off, and 86% had the right sign. So rev-vdW-DF2 missed our pass mark (0.2 eV and 25%, with differences under 50% off and 85% right in sign). RPBE met it. Trends between faces are barely tested. No measured case had a halogen, a precursor or a large ligand, or was on Mo or a silicide. That check is of clean faces. Among spectators only two values were checked, water's binding among O on Ru and CO's barrier to burning among O on Rh (with 0.44 of a layer, against the measured 0.5), and the mean absolute error was 0.18 eV (20% of the mean size) in rev-vdW-DF2, 0.33 (37%) in r²SCAN+rVV10, 0.18 (21%) in optB88-vdW and 0.27 (30%) in RPBE. These are too few for a pass."], "members": [{"member": "none", "rev-vdW-DF2": -2.64, "r²SCAN+rVV10": -3.2, "optB88-vdW": -2.43, "RPBE": -0.25}, {"member": "(Cp)*, 2 in the cell, or 1.3 a nm² (Cp is cyclopentadienyl, C5H5)", "note": "Its own record lists doubts.", "rev-vdW-DF2": -2.6, "r²SCAN+rVV10": -3.16, "optB88-vdW": -2.42, "RPBE": -0.11}, {"member": "(Cp)*, 3 in the cell, or 1.9 a nm² (Cp is cyclopentadienyl, C5H5)", "note": "Its own record lists doubts.", "rev-vdW-DF2": -2.46, "r²SCAN+rVV10": -2.99, "optB88-vdW": -2.43, "RPBE": 0.12}, {"member": "NH*, 6 in the cell, or 3.8 a nm²", "note": "Its own record lists doubts.", "rev-vdW-DF2": -2.19, "r²SCAN+rVV10": -2.69, "optB88-vdW": -2.12, "RPBE": 0.03}, {"member": "H*, 8 in the cell, or 5.1 a nm²", "note": "Its own record lists doubts.", "rev-vdW-DF2": -2.53, "r²SCAN+rVV10": -3.1, "optB88-vdW": -2.31, "RPBE": -0.09}, {"member": "O*, 8 in the cell, or 5.1 a nm²", "note": "Its own record lists doubts.", "rev-vdW-DF2": -1.54, "r²SCAN+rVV10": -2.03, "optB88-vdW": -1.5, "RPBE": 0.72}, {"member": "CO*, 9 in the cell, or 5.7 a nm²", "note": "Its own record lists doubts.", "rev-vdW-DF2": -2.59, "r²SCAN+rVV10": -3.2, "optB88-vdW": -2.46, "RPBE": 0.31}, {"member": "NH*, 9 in the cell, or 5.7 a nm²", "note": "Its own record lists doubts.", "rev-vdW-DF2": -1.19, "r²SCAN+rVV10": -1.7, "optB88-vdW": -1.07, "RPBE": 1.18}, {"member": "CO*, 12 in the cell, or 7.6 a nm²", "note": "Its own record lists doubts.", "rev-vdW-DF2": -1.55, "r²SCAN+rVV10": -2.18, "optB88-vdW": -1.59, "RPBE": 1.52}, {"member": "O*, 16 in the cell, or 10.2 a nm²", "note": "Its own record lists doubts.", "rev-vdW-DF2": -0.58, "r²SCAN+rVV10": -1.46, "optB88-vdW": -0.52, "RPBE": 2.15}, {"member": "H*, 20 in the cell, or 12.7 a nm²", "note": "Its own record lists doubts.", "rev-vdW-DF2": -1.29, "r²SCAN+rVV10": -1.75, "optB88-vdW": -1.24, "RPBE": 0.74}], "agreement": {"margin": 0.05, "all methods but RPBE": {"on_each_member's_sign": {"agree": 11, "disagree": 0}, "on_each_pair's_order": {"agree": 46, "disagree": 1, "too_close_to_tell": 8}}, "all methods": {"on_each_member's_sign": {"agree": 3, "disagree": 7, "too_close_to_tell": 1}, "on_each_pair's_order": {"agree": 39, "disagree": 8, "too_close_to_tell": 8}}, "r²SCAN+rVV10 against rev-vdW-DF2": {"on_each_member's_sign": {"agree": 11, "disagree": 0}, "on_each_pair's_order": {"agree": 50, "disagree": 0, "too_close_to_tell": 5}, "mean_difference": -0.573, "mean_absolute_difference_as_percent_of_the_mean_size": 29.8, "mean_absolute_difference_in_changes_between_members_as_percent_of_their_mean_size": 13.8}, "optB88-vdW against rev-vdW-DF2": {"on_each_member's_sign": {"agree": 11, "disagree": 0}, "on_each_pair's_order": {"agree": 47, "disagree": 1, "too_close_to_tell": 7}, "mean_difference": 0.0973, "mean_absolute_difference_as_percent_of_the_mean_size": 5.4, "mean_absolute_difference_in_changes_between_members_as_percent_of_their_mean_size": 11.7}, "RPBE against rev-vdW-DF2": {"on_each_member's_sign": {"agree": 3, "disagree": 7, "too_close_to_tell": 1}, "on_each_pair's_order": {"agree": 43, "disagree": 6, "too_close_to_tell": 6}, "mean_difference": 2.5, "mean_absolute_difference_as_percent_of_the_mean_size": 129.9, "mean_absolute_difference_in_changes_between_members_as_percent_of_their_mean_size": 43.3}}}]}